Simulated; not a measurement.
{"material": "amorphous Si₁₁S₅₀Se₃₉", "family": "infrared chalcogenide glasses", "design": {"base": "S", "second": "Se", "second_percent": 39, "third": "Si", "third_percent": 11, "fourth": null, "fourth_percent": 0}, "nominal_atomic_percent": {"S": 50.0, "Se": 39.0, "Si": 11.0}, "method": "One cell of this glass, which learned potentials quenched from the melt and DFT then relaxed. One cell's values scatter about the glass's. The melts were cooled under a load, which was chosen to bring six trial glasses near their measured densities. So fast a quench leaves more disorder than a real glass has, and the composition may really crystallise or unmix. VASP then calculated the cells in r²SCAN+rVV10 at one k-point, without spin. A cell counts as relaxed if no force is over 0.15 eV/Å. A learned potential proposes how the ions follow a strain or a field, and directions in which it slides are pinned. That can leave one cell's modulus a fifth too high. The moduli are Voigt's averages, an upper bound. Neighbours are counted within 0.4 Å of the sum of their covalent radii but not across four-membered rings, and their means are over the atoms. The mean bond length averages each kind of bond's median. The formation energy is from the elements' crystals and molecules, whose runs had their own cutoff and k-meshes, with no correction. The electrons' responses are plain r²SCAN's. The spectrum is of independent electrons on a finer mesh, with the empty bands raised by HSE06's shift. Tauc's line is fitted where α is 100,000 to 400,000 per cm. The index is at 1550 nm, from that spectrum alone. The index leaves out the defects' absorption, below the Tauc gap or under 0.25 eV in r²SCAN. A nearly gapless cell's index can be a fifth from the others'.", "check_against_measurements": {"summary": "Against measurements on chalcogenide films and glasses, this method's mean error, and its root-mean-square error in a change, were: density 3% low and 4% (32 cases, and 1 with no value); Young's modulus 14% low and 20% (32 cases); index 7% high and 11% (18 cases); dielectric constant κ 4% high and 24% (8 cases, and 2 with no value); Tauc gap 22% low and 29% (27 cases). Over amorphous materials of all sorts, they were 1% high and 2% for 50 bond lengths, and 1% high and 13% for 53 coordination numbers. Between like materials the Tauc gap did no better than predicting no change. There were too few cases to judge dielectric constant κ. No formation energy or thermal conductivity was compared.", "properties": {"density": {"bar": "met", "least_change_taken_as_resolved": "10%"}, "Young's modulus": {"bar": "missed, with an error in a change of 20%, against a bar of 13% and 44% for predicting no change", "least_change_taken_as_resolved": "22%"}, "refractive index": {"bar": "missed, with an error in a change of 11%, against a bar of 3.5% and 22% for predicting no change", "least_change_taken_as_resolved": "13%"}, "mean bond length": {"bar": "missed, with an error in a change of 2.7% among films, against a bar of 2% and 22% for predicting no change", "least_change_taken_as_resolved": "4%"}, "mean coordination number": {"bar": "missed, with an error in a change of 13% (15% among films), against a bar of 10% and 69% for predicting no change", "least_change_taken_as_resolved": "17%"}}, "failed": {"Tauc gap, between like materials": "an error in a change of 29%, against a bar of 9% and 24% for predicting no change"}}, "atoms_in_the_cell": {"S": 50, "Se": 39, "Si": 11}, "density_g_per_cm3": 2.938, "youngs_modulus_gpa": 12.721, "mean_coordination": 2.2, "mean_bond_length_angstrom": 2.202, "formation_energy_ev_per_atom": -0.095, "bulk_modulus_gpa": 10.479, "shear_modulus_gpa": 4.902, "failures": [], "structure_from_the_learned_potential": {"cubic_cell_side_angstrom": 14.099, "positions_angstrom": {"S": [[8.522, 13.119, 2.205], [7.927, 1.787, 4.515], [10.076, 6.136, 9.56], [3.421, 7.121, 7.156], [0.137, 8.044, 1.209], [10.38, 12.064, 10.918], [12.291, 12.709, 3.886], [0.33, 8.176, 10.301], [0.357, 5.106, 8.624], [4.264, 12.34, 12.289], [13.614, 3.359, 8.023], [6.713, 12.977, 5.126], [12.276, 3.03, 9.664], [0.448, 9.153, 8.527], [7.148, 6.227, 10.974], [5.16, 6.299, 10.397], [13.41, 3.63, 2.717], [11.316, 11.437, 0.08], [10.19, 9.208, 6.045], [0.933, 2.453, 11.806], [11.613, 8.134, 7.086], [5.0, 3.094, 10.214], [13.23, 7.644, 13.635], [13.812, 12.562, 8.594], [7.904, 2.443, 0.216], [9.032, 0.122, 7.669], [2.389, 0.986, 11.738], [3.518, 12.455, 2.714], [8.562, 3.009, 10.008], [0.701, 7.944, 4.84], [4.942, 9.238, 11.711], [5.561, 0.702, 2.117], [8.623, 8.739, 13.745], [10.463, 3.159, 5.969], [5.423, 7.275, 0.985], [2.132, 4.567, 9.521], [6.967, 4.687, 7.78], [6.657, 0.163, 11.212], [6.288, 5.406, 4.102], [13.404, 6.466, 4.429], [13.274, 11.159, 4.84], [1.138, 11.582, 5.096], [4.852, 8.264, 9.923], [0.343, 13.368, 14.06], [1.772, 4.304, 11.527], [4.529, 10.501, 6.158], [5.832, 10.66, 0.647], [6.74, 3.391, 12.947], [3.997, 8.079, 4.114], [8.115, 5.587, 1.197]], "Se": [[0.261, 2.885, 0.823], [12.807, 10.583, 8.53], [13.384, 13.647, 10.454], [5.396, 11.271, 2.737], [4.462, 4.043, 1.41], [11.649, 0.978, 9.591], [2.285, 4.71, 4.722], [2.683, 0.188, 8.612], [1.161, 9.693, 11.701], [11.003, 13.619, 5.486], [9.901, 6.443, 4.277], [10.648, 0.591, 13.801], [11.488, 10.603, 12.094], [8.301, 11.327, 10.64], [9.488, 10.859, 7.304], [7.805, 8.826, 3.078], [3.862, 1.673, 13.232], [4.352, 2.342, 6.507], [10.323, 0.322, 2.012], [6.997, 7.869, 6.504], [6.266, 12.425, 13.468], [2.806, 0.628, 6.279], [9.994, 2.825, 13.645], [12.048, 1.702, 5.738], [10.024, 4.15, 3.946], [1.635, 6.38, 1.542], [13.361, 11.61, 0.857], [1.876, 11.043, 3.007], [2.76, 11.563, 13.48], [6.057, 1.092, 7.679], [8.572, 9.588, 9.144], [11.461, 6.308, 0.096], [5.034, 11.325, 8.165], [4.538, 2.432, 3.111], [2.835, 11.965, 8.757], [10.922, 6.083, 7.491], [1.142, 0.773, 1.385], [3.05, 8.699, 12.75], [9.868, 7.152, 12.756]], "Si": [[7.738, 0.444, 6.161], [4.79, 8.384, 6.07], [7.65, 7.016, 4.477], [5.706, 1.843, 11.844], [0.595, 5.24, 3.251], [6.717, 2.923, 8.982], [8.226, 5.082, 9.486], [2.572, 6.92, 5.207], [6.115, 5.493, 1.972], [7.538, 7.651, 1.114], [7.15, 0.133, 3.436]]}}, "structure_relaxed_by_dft": {"cubic_cell_side_angstrom": 14.13, "positions_angstrom": {"S": [[8.504, 13.072, 2.207], [8.003, 1.713, 4.514], [9.682, 6.548, 9.303], [3.447, 7.107, 7.178], [0.065, 8.017, 1.276], [10.556, 12.055, 10.893], [12.316, 12.636, 3.871], [0.313, 8.213, 10.395], [0.411, 5.069, 8.577], [4.322, 12.488, 12.311], [13.639, 3.36, 7.976], [6.712, 12.962, 5.134], [12.383, 2.998, 9.668], [0.491, 9.157, 8.605], [7.128, 6.22, 10.999], [5.118, 6.306, 10.548], [13.402, 3.623, 2.723], [11.504, 11.496, 0.038], [10.243, 9.097, 6.082], [1.001, 2.534, 11.835], [11.751, 8.117, 7.127], [4.997, 3.063, 10.238], [13.25, 7.631, 13.683], [13.848, 12.59, 8.57], [7.85, 2.508, 0.271], [9.05, 0.008, 7.672], [2.407, 1.027, 11.791], [3.515, 12.47, 2.734], [8.577, 3.133, 9.773], [0.652, 7.896, 4.968], [4.878, 9.362, 11.676], [5.545, 0.698, 2.167], [8.628, 8.784, 13.74], [10.497, 3.13, 5.979], [5.442, 7.306, 0.967], [2.202, 4.513, 9.438], [6.686, 4.77, 7.747], [6.752, 0.191, 11.344], [6.294, 5.439, 4.083], [13.393, 6.418, 4.532], [13.297, 11.094, 4.81], [1.13, 11.487, 5.121], [4.764, 8.229, 9.98], [0.489, 13.502, 0.051], [1.874, 4.339, 11.458], [4.441, 10.502, 6.153], [5.755, 10.696, 0.633], [6.808, 3.456, 12.929], [3.94, 8.051, 4.113], [8.156, 5.637, 1.202]], "Se": [[0.429, 2.882, 0.949], [12.896, 10.591, 8.49], [13.495, 13.644, 10.483], [5.396, 11.292, 2.734], [4.525, 4.037, 1.389], [11.729, 0.949, 9.704], [2.294, 4.681, 4.723], [2.703, 0.128, 8.679], [1.106, 9.767, 11.77], [11.056, 13.594, 5.469], [9.915, 6.416, 4.351], [10.624, 0.594, 13.882], [11.624, 10.578, 12.138], [8.446, 11.487, 10.64], [9.583, 10.862, 7.203], [7.821, 8.848, 3.071], [3.914, 1.666, 13.269], [4.306, 2.286, 6.51], [10.349, 0.179, 2.046], [6.987, 7.931, 6.466], [6.269, 12.502, 13.541], [2.764, 0.558, 6.338], [9.978, 2.84, 13.864], [12.063, 1.661, 5.788], [10.062, 4.14, 3.952], [1.586, 6.4, 1.623], [13.537, 11.678, 0.847], [1.91, 11.013, 3.033], [2.73, 11.777, 13.433], [6.071, 1.072, 7.662], [8.38, 9.818, 9.015], [11.429, 6.364, 0.089], [5.035, 11.292, 8.156], [4.551, 2.468, 3.138], [2.856, 11.939, 8.808], [11.134, 6.081, 7.67], [1.325, 0.805, 1.545], [3.037, 8.915, 12.847], [9.845, 7.171, 12.76]], "Si": [[7.768, 0.374, 6.163], [4.761, 8.391, 6.051], [7.669, 7.025, 4.453], [5.771, 1.882, 11.882], [0.547, 5.224, 3.321], [6.648, 2.969, 8.915], [8.073, 5.182, 9.328], [2.549, 6.893, 5.251], [6.145, 5.528, 1.952], [7.559, 7.685, 1.095], [7.154, 0.09, 3.452]]}}, "run_times": ["melt and quench on a learned NEP in LAMMPS, and an anneal on PET-MAD-S 1.6, 6 runs (100 atoms): 902 to 1,665 s each on 4 vCPUs (AMD EPYC).", "r²SCAN+rVV10 relaxation in VASP, 6 runs (100 atoms): 304 to 2,735 s each on 16 vCPUs (AMD EPYC, Intel Xeon).", "r²SCAN response to a field in VASP, 4 runs (100 atoms): 1,771 to 2,663 s each on 16 vCPUs (AMD EPYC).", "r²SCAN+rVV10 force constants in VASP, 4 runs (100 atoms): 668 to 1,065 s each on 16 vCPUs (AMD EPYC).", "r²SCAN+rVV10 elastic constants in VASP, 5 runs (100 atoms): 752 to 2,682 s each on 16 vCPUs (AMD EPYC, Intel Xeon).", "HSE06 levels in VASP, 4 runs (100 atoms): 183 to 306 s each on 16 vCPUs (AMD EPYC).", "r²SCAN optical spectrum in VASP, 4 runs (100 atoms): 454 to 725 s each on 16 vCPUs (AMD EPYC, Intel Xeon).", "r²SCAN+rVV10 elastic constants in VASP, with no result: 810 s on 16 vCPUs (Intel Xeon)."]}